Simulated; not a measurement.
{"formula": "Ba2CaBi2", "space_group": "Cmc2_1", "property": "Pockels effect", "method": {"name": "r²SCAN perturbation theory for χ⁽²⁾, the Raman tensors and the Born charges, and r²SCAN+rVV10 finite displacements for the vibrations at Γ, in a clamped cell at 0 K and at low optical frequency", "program": "The DFT code, with our own scripts for combining those by Veithen, Gonze and Ghosez's formula", "known_error": "In our tests on three crystals whose gaps in r²SCAN are under 1.5 eV, CdSe's r was 0.9 times the measured one, GaAs's 1.4 times, and CuCl's had the wrong sign."}, "notes": ["r is in Voigt's notation, with x, y and z along a, b and c. Symmetry gives the entries that aren't listed, and all change sign in the inverted crystal.", "Each largest value is over all polarisations of the light and directions of the field. The field's sense, which isn't given, is the one that makes r positive, and its parts' signs follow that.", "A field E changes the refractive index n by −n³rE/2.", "If spin–orbit coupling, which this response leaves out, makes the real gap narrower than r²SCAN's is without it, the electrons' response is probably larger, and if it closes or inverts the gap these values don't hold.", "The tests that give the known error had no compound of Bi.", "The remaining notes are on the crystal's structure and ground state.", "Without spin–orbit coupling, the gap in r²SCAN+rVV10 of a compound of Pb, Bi or Po can be far wider than the real one, as it is in PbTe and Bi₂Te₃.", "With spin–orbit coupling a gap in r²SCAN+rVV10 is usually too narrow, so it needn't be nearer the real one than the gap without."], "values": {"largest_r_pm_per_V": 4.28, "largest_n3r_pm_per_V": 102, "largest_n3r_over_the_permittivity_along_the_field_pm_per_V": 6.71, "of_the_largest_r": {"light_polarised": "along b", "field": "along c", "electrons_part_pm_per_V": 1.9, "ions_part_pm_per_V": 2.38, "clamped_permittivity_along_the_field": 15.1, "vibrations_that_give_most": [{"frequency_cm-1": 53, "part_pm_per_V": 0.9, "kinetic_energy": "72% on Bi and 26% on Ba"}, {"frequency_cm-1": 86, "part_pm_per_V": 0.88, "kinetic_energy": "79% on Ba and 21% on Bi"}, {"frequency_cm-1": 88, "part_pm_per_V": -0.5, "kinetic_energy": "61% on Ba and 36% on Bi"}]}, "r_pm_per_V": {"r23": 4.28, "r42": 3.3, "r33": -2.32, "r13": 1.26, "r51": 0.25}, "electrons_parts_pm_per_V": {"r23": 1.9, "r42": 1.85, "r33": -1.08, "r13": -0.02, "r51": -0.02}, "ions_parts_pm_per_V": {"r23": 2.38, "r42": 1.45, "r33": -1.24, "r13": 1.27, "r51": 0.27}, "refractive_indices_for_light_polarised": {"along a": 2.939, "along b": 2.874, "along c": 2.916}}, "structure": {"cell": {"a": 5.169, "b": 19.292, "c": 8.694}, "sites": [["Ba", "4a", 0, 0.0361, 0], ["Ba", "4a", 0, 0.2018, 0.3338], ["Ca", "4a", 0, 0.404, 0.1521], ["Bi", "4a", 0, 0.1762, 0.7428], ["Bi", "4a", 0, 0.438, 0.7903]], "relaxed_in": "r²SCAN+rVV10", "starting_structure": "a calculated one from the Alexandria database"}, "ground_state": {"method": "r²SCAN+rVV10", "program": "dft", "energy_above_hull_meV_per_atom": 1, "magnetic_order": "none"}, "notes_on_the_results": {"notes": ["The electrons' response keeps r²SCAN's own gap, which is about 1.2 eV on its k-mesh, though a mesh can miss the band edges. The cell is clamped, as above its acoustic resonances, so the part that a piezoelectric strain adds is left out.", "The product n³r is largest for about the same light and field as r.", "The ratio of n³r to the clamped permittivity along the field is largest for about the same light and field as r."]}, "run_times": {"this_property": ["r²SCAN DFPT Raman tensors and χ⁽²⁾ with their ground state (10 atoms, 75 k-points, 847-point k-mesh for the density and further k-points of its own for the field's response): 19 min on 16 vCPUs (Intel Xeon).", "r²SCAN+rVV10 finite-difference Γ-point phonons with their ground state (10 atoms, 48 k-points): 84 s on 16 vCPUs (AMD EPYC).", "r²SCAN DFPT permittivity and Born charges with their ground state (10 atoms, 48 k-points, 324-point k-mesh for the density and further k-points of its own for the field's response): 1.9 min on 16 vCPUs (AMD EPYC).", "Together these used 5.9 vCPU-hours."]}}